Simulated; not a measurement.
{"property": "energy of a planar fault", "host": "GaAs", "host_structure": "zinc-blende", "fault": "coherent twin boundary on (1 1 1)", "condition": "10×10²⁰ free holes per cm³", "series": ["The coherent twin boundary on (1 1 1) in zinc-blende GaAs, by free carriers"], "definition": "The energy is the excess over the perfect crystal, for each unit of the fault's area. The twin is a rotated one, which keeps the crystal's polarity. The carriers have a uniform background of opposite charge in place of dopants, in the neutral crystal's lattice. The smearing weakens their binding, and a deep level can draw only on the carriers of this short cell.", "method": "r²SCAN, with plane waves and PAW, in a periodic cell of 44 atoms with no vacuum, and two boundaries in its 72 Å. The stacking defines the structure, so none was searched for. The atoms and the cell relaxed along the normal, keeping the threefold symmetry. The plane waves faded out smoothly about a cutoff of 390 eV, with Gaussian smearing of 0.1 eV, and energies are taken to zero width. It was relaxed on 13×13×1 k-points, and its energy is on 25×25×2. The DFT code's search for lower electronic states ran on each final structure, and included magnetic ones. HSE06, PBEsol and LDA repeated it as single points on r²SCAN's structures, at 300, 300 and 300 eV. The structures were scaled by 0.999 for PBEsol and 0.989 for LDA, which brings the pure host to that functional's own volume. HSE06 took the coarser mesh, and its energies add r²SCAN's change from that to the finer one. There is no spin–orbit coupling, and no vibration or temperature. Neighbours are listed out to 2.99 Å, or to 1.22 times the nearest one's distance if that is more.", "known_errors": "Against measured intrinsic, I2 and single Shockley faults in 20 semiconductors, the median error was 10% (6 mJ/m²) in r²SCAN, 11% in HSE06, 18% in PBEsol and 29% in LDA. r²SCAN missed by a factor of 1.7 to 4.6 in ZnO, where it was low, and in GaN, InN, BeO, ZnS and ZnSe, where it was high. Other stackings' energies weren't checked. Cells half as long again moved 14 faults' energies by 1.2 mJ/m² (0.5%) on average, and at most by 9 (2.5%). The effect of strain or of carriers hasn't been checked against measurements.", "fault_energy_mJ_per_m2": {"r2SCAN": 24.6, "HSE06": 20.0, "PBEsol": 22.1, "LDA": 23.2}, "agreement": "The methods agree on the sign. They span 4.6, or 20% of their mean size.", "at_the_fault_r2SCAN": {"energy_for_each_cell_of_the_plane_meV": 21.3, "area_of_that_cell_ang2": 13.91, "on_the_coarser_mesh_mJ_per_m2": 25.7, "expansion_along_the_normal_ang": 0.023, "layers_by_cubic_or_hexagonal_stacking": "ccccchcccccccccchccccc", "nearest_inequivalent_atoms": [{"element": "As", "height_ang": -5.33, "stacking": "cubic", "neighbours_ang": "4 Ga at 2.454", "bader_charge_e": -0.73}, {"element": "Ga", "height_ang": -4.51, "stacking": "cubic", "neighbours_ang": "4 As at 2.454", "bader_charge_e": 0.78}, {"element": "As", "height_ang": -2.06, "stacking": "cubic", "neighbours_ang": "4 Ga at 2.456", "bader_charge_e": -0.73}, {"element": "Ga", "height_ang": -1.23, "stacking": "hexagonal", "neighbours_ang": "3 As at 2.457, 1 As at 2.466", "bader_charge_e": 0.78}, {"element": "As", "height_ang": 1.23, "stacking": "hexagonal", "neighbours_ang": "3 Ga at 2.456, 1 Ga at 2.466", "bader_charge_e": -0.73}, {"element": "Ga", "height_ang": 2.06, "stacking": "cubic", "neighbours_ang": "4 As at 2.455", "bader_charge_e": 0.78}, {"element": "As", "height_ang": 4.51, "stacking": "cubic", "neighbours_ang": "4 Ga at 2.454", "bader_charge_e": -0.73}, {"element": "Ga", "height_ang": 5.33, "stacking": "cubic", "neighbours_ang": "4 As at 2.455", "bader_charge_e": 0.78}]}, "perfect_crystal_r2SCAN": {"space_group": "F-43m (216)", "unstrained_cell_to_which_the_indices_refer": {"a_ang": 5.668, "b_ang": 5.668, "c_ang": 5.668, "alpha": 90.0, "beta": 90.0, "gamma": 90.0}, "bulk_modulus_at_fixed_shape_and_sites_GPa": 72, "unstrained_gap_eV": 0.96, "atoms": [{"element": "As", "neighbours_ang": "4 Ga at 2.454", "bader_charge_e": -0.73}, {"element": "Ga", "neighbours_ang": "4 As at 2.454", "bader_charge_e": 0.78}]}, "structure_r2SCAN": {"space_group": "P6_3mc (186)", "cell_ang": [[4.008, 0.0, 0.0], [2.004, 3.471, 0.0], [0.0, 0.0, 72.039]], "atoms_ang": ["Ga 0.000 0.000 -0.023", "As 0.000 0.000 2.432", "Ga 4.008 2.314 3.250", "As 4.008 2.314 5.704", "Ga 2.004 1.157 6.523", "As 2.004 1.157 8.977", "Ga 0.000 0.000 9.795", "As 0.000 0.000 12.249", "Ga 4.008 2.314 13.068", "As 4.008 2.314 15.521", "Ga 2.004 1.157 16.347", "As 2.004 1.157 18.813", "Ga 4.008 2.314 19.636", "As 4.008 2.314 22.088", "Ga 0.000 0.000 22.906", "As 0.000 0.000 25.360", "Ga 2.004 1.157 26.179", "As 2.004 1.157 28.633", "Ga 4.008 2.314 29.452", "As 4.008 2.314 31.906", "Ga 0.000 0.000 32.724", "As 0.000 0.000 35.179", "Ga 2.004 1.157 35.997", "As 2.004 1.157 38.451", "Ga 4.008 2.314 39.269", "As 4.008 2.314 41.723", "Ga 0.000 0.000 42.542", "As 0.000 0.000 44.996", "Ga 2.004 1.157 45.815", "As 2.004 1.157 48.269", "Ga 4.008 2.314 49.087", "As 4.008 2.314 51.540", "Ga 0.000 0.000 52.366", "As 0.000 0.000 54.833", "Ga 4.008 2.314 55.655", "As 4.008 2.314 58.107", "Ga 2.004 1.157 58.926", "As 2.004 1.157 61.380", "Ga 0.000 0.000 62.198", "As 0.000 0.000 64.653", "Ga 4.008 2.314 65.471", "As 4.008 2.314 67.925", "Ga 2.004 1.157 68.744", "As 2.004 1.157 71.198"]}, "notes_on_the_results": {"doubts": ["In HSE06 the DFT code warned of excitonic_instability. That is a numerical caution on a cell with little or no gap, and not a finding."]}, "run_times": ["r²SCAN relaxation of the perfect crystal, in the DFT code (2 atoms): 9 s on 8 vCPUs (AMD EPYC).", "r²SCAN relaxation of a fault, with single points of it and of the perfect crystal, in the DFT code (44 atoms): 742 s on 16 vCPUs (AMD EPYC).", "HSE06 single points on r²SCAN's structures, in the DFT code (44 atoms): 78 s on one H200.", "PBEsol search for the perfect crystal's volume, in the DFT code (2 atoms): 3 s on 8 vCPUs (AMD EPYC).", "PBEsol single points on r²SCAN's structures, in the DFT code (44 atoms): 294 s on 16 vCPUs (AMD EPYC).", "LDA search for the perfect crystal's volume, in the DFT code (2 atoms): 4 s on 8 vCPUs (AMD EPYC).", "LDA single points on r²SCAN's structures, in the DFT code (44 atoms): 290 s on 16 vCPUs (AMD EPYC)."]}